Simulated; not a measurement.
{"series": "On InF₃(01-12), one In atom takes one dmae after another", "what_changes": "their number", "about": "These values are gathered from the members' own records, and the series may have further members that aren't given here. A pair of members is compared in the methods that have both. The methods disagree on it if two put it in opposite orders, each by more than any stated margin, and it's otherwise too close to tell if one is within that margin. Signs are counted likewise. A percentage is null where the mean size is within the margin. Agreement between methods doesn't show that they're right.", "quantities": [{"quantity": "the energy to take up the last ligand from its acid, in eV", "methods_and_checks": ["A model of a step in thermal atomic layer etching. Materials and reagents are varied systematically, so this pair needn't be a known or workable etch. Each value is the energy of its equation's right side less the left, so a large positive one is a very unfavourable step. What isn't in square brackets is a gas. Each gas is the one written molecule, though some would condense or form dimers, as those of Al and Ga do strongly. Plane-wave PAW DFT, with no zero-point terms. Learned potentials proposed the structures, r²SCAN+rVV10 converged them, and any other method is a single point on those. RPBE has no dispersion term, so can put a state that dispersion binds, as it does a large adsorbed molecule, far too high. This sort missed our check against the temperatures at which chlorosilanes and TiCl₄ begin to etch fluoride powders, which tests only an order. Over 17 cases, the energy of an atom's whole removal from one flat face in r²SCAN+rVV10 put 28 of 38 like pairs (74%) in the measured order, where the mark was 75% and chance gives 50%. Those cases rest on seven slabs, and no other ligand or sort of surface was tested. With two or more ligands on the atom, one search alone can miss a far lower form. "], "members": [{"member": "1", "note": "[surface] + Hdmae → [In with 1 dmae] + HF. With 1 dmae, 1 of the surface's own F has gone to a new site, and that state's energy includes this, on which the methods can differ much. dmae is 2-dimethylaminoethoxide.", "r²SCAN+rVV10": -0.78, "HSE06-D3(BJ)": -0.8, "rev-vdW-DF2": -0.79, "RPBE": 0.18, "ωB97M-V": -0.81}, {"member": "2", "note": "[In with 1 dmae] + Hdmae → [In with 2 dmae] + HF. With 1 dmae, 1 of the surface's own F has gone to a new site, and that state's energy includes this, on which the methods can differ much. With 2 dmae, 1 of the surface's own F has gone to a new site, and that state's energy includes this, on which the methods can differ much. dmae is 2-dimethylaminoethoxide.", "r²SCAN+rVV10": -0.5, "HSE06-D3(BJ)": -0.43, "rev-vdW-DF2": -0.37, "RPBE": 0.88, "ωB97M-V": -0.57}, {"member": "3", "note": "[In with 2 dmae] + Hdmae → [In with 3 dmae] + HF. With 2 dmae, 1 of the surface's own F has gone to a new site, and that state's energy includes this, on which the methods can differ much. With 3 dmae, 1 of the surface's own F has gone to a new site, and that state's energy includes this, on which the methods can differ much. dmae is 2-dimethylaminoethoxide. Its own record lists a doubt.", "r²SCAN+rVV10": 0.35, "HSE06-D3(BJ)": 0.3, "rev-vdW-DF2": 0.34, "RPBE": 1.29, "ωB97M-V": 0.26}], "agreement": {"margin": 0.03, "all methods but RPBE": {"on_each_member's_sign": {"agree": 3, "disagree": 0}, "on_each_pair's_order": {"agree": 3, "disagree": 0}}, "all methods": {"on_each_member's_sign": {"agree": 1, "disagree": 2}, "on_each_pair's_order": {"agree": 3, "disagree": 0}}, "HSE06-D3(BJ) against r²SCAN+rVV10": {"on_each_member's_sign": {"agree": 3, "disagree": 0}, "on_each_pair's_order": {"agree": 3, "disagree": 0}, "mean_difference": 0.0, "mean_absolute_difference_as_percent_of_the_mean_size": 8.6, "mean_absolute_difference_in_changes_between_members_as_percent_of_their_mean_size": 10.6}, "rev-vdW-DF2 against r²SCAN+rVV10": {"on_each_member's_sign": {"agree": 3, "disagree": 0}, "on_each_pair's_order": {"agree": 3, "disagree": 0}, "mean_difference": 0.0367, "mean_absolute_difference_as_percent_of_the_mean_size": 9.2, "mean_absolute_difference_in_changes_between_members_as_percent_of_their_mean_size": 12.4}, "ωB97M-V against r²SCAN+rVV10": {"on_each_member's_sign": {"agree": 3, "disagree": 0}, "on_each_pair's_order": {"agree": 3, "disagree": 0}, "mean_difference": -0.0633, "mean_absolute_difference_as_percent_of_the_mean_size": 11.7, "mean_absolute_difference_in_changes_between_members_as_percent_of_their_mean_size": 5.3}, "RPBE against r²SCAN+rVV10": {"on_each_member's_sign": {"agree": 1, "disagree": 2}, "on_each_pair's_order": {"agree": 3, "disagree": 0}, "mean_difference": 1.09, "mean_absolute_difference_as_percent_of_the_mean_size": 201.2, "mean_absolute_difference_in_changes_between_members_as_percent_of_their_mean_size": 38.9}}}, {"quantity": "the energy for the atom to leave with its ligands, in eV", "methods_and_checks": ["A model of a step in thermal atomic layer etching. Materials and reagents are varied systematically, so this pair needn't be a known or workable etch. Each value is the energy of its equation's right side less the left, so a large positive one is a very unfavourable step. What isn't in square brackets is a gas. Each gas is the one written molecule, though some would condense or form dimers, as those of Al and Ga do strongly. Plane-wave PAW DFT, with no zero-point terms. Learned potentials proposed the structures, r²SCAN+rVV10 converged them, and any other method is a single point on those. RPBE has no dispersion term, so can put a state that dispersion binds, as it does a large adsorbed molecule, far too high. This sort missed our check against the temperatures at which chlorosilanes and TiCl₄ begin to etch fluoride powders, which tests only an order. Over 17 cases, the energy of an atom's whole removal from one flat face in r²SCAN+rVV10 put 28 of 38 like pairs (74%) in the measured order, where the mark was 75% and chance gives 50%. Those cases rest on seven slabs, and no other ligand or sort of surface was tested. With two or more ligands on the atom, one search alone can miss a far lower form. "], "members": [{"member": "1", "note": "[In with 1 dmae] → [vacancy] + InF₂(dmae). With 1 dmae, 1 of the surface's own F has gone to a new site, and that state's energy includes this, on which the methods can differ much.", "r²SCAN+rVV10": 4.73, "HSE06-D3(BJ)": 4.35, "rev-vdW-DF2": 3.83, "RPBE": 1.82, "ωB97M-V": 4.6}, {"member": "2", "note": "[In with 2 dmae] → [vacancy] + InF(dmae)₂. With 2 dmae, 1 of the surface's own F has gone to a new site, and that state's energy includes this, on which the methods can differ much.", "r²SCAN+rVV10": 4.75, "HSE06-D3(BJ)": 4.38, "rev-vdW-DF2": 3.83, "RPBE": 0.98, "ωB97M-V": 4.7}, {"member": "3", "note": "[In with 3 dmae] → [vacancy] + In(dmae)₃. With 3 dmae, 1 of the surface's own F has gone to a new site, and that state's energy includes this, on which the methods can differ much. Its own record lists a doubt.", "r²SCAN+rVV10": 4.84, "HSE06-D3(BJ)": 4.55, "rev-vdW-DF2": 3.94, "RPBE": 0.76, "ωB97M-V": 4.85}], "agreement": {"margin": 0.03, "all methods but RPBE": {"on_each_member's_sign": {"agree": 3, "disagree": 0}, "on_each_pair's_order": {"agree": 2, "disagree": 0, "too_close_to_tell": 1}}, "all methods": {"on_each_member's_sign": {"agree": 3, "disagree": 0}, "on_each_pair's_order": {"agree": 0, "disagree": 3}}, "HSE06-D3(BJ) against r²SCAN+rVV10": {"on_each_member's_sign": {"agree": 3, "disagree": 0}, "on_each_pair's_order": {"agree": 2, "disagree": 0, "too_close_to_tell": 1}, "mean_difference": -0.347, "mean_absolute_difference_as_percent_of_the_mean_size": 7.3, "mean_absolute_difference_in_changes_between_members_as_percent_of_their_mean_size": 81.8}, "rev-vdW-DF2 against r²SCAN+rVV10": {"on_each_member's_sign": {"agree": 3, "disagree": 0}, "on_each_pair's_order": {"agree": 2, "disagree": 0, "too_close_to_tell": 1}, "mean_difference": -0.907, "mean_absolute_difference_as_percent_of_the_mean_size": 19.0, "mean_absolute_difference_in_changes_between_members_as_percent_of_their_mean_size": 18.2}, "ωB97M-V against r²SCAN+rVV10": {"on_each_member's_sign": {"agree": 3, "disagree": 0}, "on_each_pair's_order": {"agree": 2, "disagree": 0, "too_close_to_tell": 1}, "mean_difference": -0.0567, "mean_absolute_difference_as_percent_of_the_mean_size": 1.3, "mean_absolute_difference_in_changes_between_members_as_percent_of_their_mean_size": 127.3}, "RPBE against r²SCAN+rVV10": {"on_each_member's_sign": {"agree": 3, "disagree": 0}, "on_each_pair's_order": {"agree": 0, "disagree": 2, "too_close_to_tell": 1}, "mean_difference": -3.59, "mean_absolute_difference_as_percent_of_the_mean_size": 75.1, "mean_absolute_difference_in_changes_between_members_as_percent_of_their_mean_size": 1063.6}}}, {"quantity": "the energy of the whole removal from this site, in eV", "methods_and_checks": ["A model of a step in thermal atomic layer etching. Materials and reagents are varied systematically, so this pair needn't be a known or workable etch. Each value is the energy of its equation's right side less the left, so a large positive one is a very unfavourable step. What isn't in square brackets is a gas. Each gas is the one written molecule, though some would condense or form dimers, as those of Al and Ga do strongly. Plane-wave PAW DFT, with no zero-point terms. Learned potentials proposed the structures, r²SCAN+rVV10 converged them, and any other method is a single point on those. RPBE has no dispersion term, so can put a state that dispersion binds, as it does a large adsorbed molecule, far too high. This sort missed our check against the temperatures at which chlorosilanes and TiCl₄ begin to etch fluoride powders, which tests only an order. Over 17 cases, the energy of an atom's whole removal from one flat face in r²SCAN+rVV10 put 28 of 38 like pairs (74%) in the measured order, where the mark was 75% and chance gives 50%. Those cases rest on seven slabs, and no other ligand or sort of surface was tested. With two or more ligands on the atom, one search alone can miss a far lower form. "], "members": [{"member": "1", "note": "[surface] + Hdmae → [vacancy] + InF₂(dmae) + HF.", "r²SCAN+rVV10": 3.95, "HSE06-D3(BJ)": 3.55, "rev-vdW-DF2": 3.04, "RPBE": 1.99, "ωB97M-V": 3.79}, {"member": "2", "note": "[surface] + 2 Hdmae → [vacancy] + InF(dmae)₂ + 2 HF.", "r²SCAN+rVV10": 3.47, "HSE06-D3(BJ)": 3.15, "rev-vdW-DF2": 2.67, "RPBE": 2.04, "ωB97M-V": 3.32}, {"member": "3", "note": "[surface] + 3 Hdmae → [vacancy] + In(dmae)₃ + 3 HF. Its own record lists a doubt.", "r²SCAN+rVV10": 3.91, "HSE06-D3(BJ)": 3.62, "rev-vdW-DF2": 3.11, "RPBE": 3.1, "ωB97M-V": 3.73}], "agreement": {"margin": 0.03, "all methods but RPBE": {"on_each_member's_sign": {"agree": 3, "disagree": 0}, "on_each_pair's_order": {"agree": 2, "disagree": 1}}, "all methods": {"on_each_member's_sign": {"agree": 3, "disagree": 0}, "on_each_pair's_order": {"agree": 1, "disagree": 2}}, "HSE06-D3(BJ) against r²SCAN+rVV10": {"on_each_member's_sign": {"agree": 3, "disagree": 0}, "on_each_pair's_order": {"agree": 2, "disagree": 1}, "mean_difference": -0.337, "mean_absolute_difference_as_percent_of_the_mean_size": 8.9, "mean_absolute_difference_in_changes_between_members_as_percent_of_their_mean_size": 22.9}, "rev-vdW-DF2 against r²SCAN+rVV10": {"on_each_member's_sign": {"agree": 3, "disagree": 0}, "on_each_pair's_order": {"agree": 2, "disagree": 1}, "mean_difference": -0.837, "mean_absolute_difference_as_percent_of_the_mean_size": 22.2, "mean_absolute_difference_in_changes_between_members_as_percent_of_their_mean_size": 22.9}, "ωB97M-V against r²SCAN+rVV10": {"on_each_member's_sign": {"agree": 3, "disagree": 0}, "on_each_pair's_order": {"agree": 3, "disagree": 0}, "mean_difference": -0.163, "mean_absolute_difference_as_percent_of_the_mean_size": 4.3, "mean_absolute_difference_in_changes_between_members_as_percent_of_their_mean_size": 6.2}, "RPBE against r²SCAN+rVV10": {"on_each_member's_sign": {"agree": 3, "disagree": 0}, "on_each_pair's_order": {"agree": 1, "disagree": 2}, "mean_difference": -1.4, "mean_absolute_difference_as_percent_of_the_mean_size": 37.1, "mean_absolute_difference_in_changes_between_members_as_percent_of_their_mean_size": 239.6}}}, {"quantity": "the energy of the whole removal from the bulk crystal, in eV", "methods_and_checks": ["A model of a step in thermal atomic layer etching. Materials and reagents are varied systematically, so this pair needn't be a known or workable etch. Each value is the energy of its equation's right side less the left, so a large positive one is a very unfavourable step. What isn't in square brackets is a gas. Each gas is the one written molecule, though some would condense or form dimers, as those of Al and Ga do strongly. Plane-wave PAW DFT, with no zero-point terms. Learned potentials proposed the structures, r²SCAN+rVV10 converged them, and any other method is a single point on those. RPBE has no dispersion term, so can put a state that dispersion binds, as it does a large adsorbed molecule, far too high. This sort missed our check against the temperatures at which chlorosilanes and TiCl₄ begin to etch fluoride powders, which tests only an order. Over 17 cases, the energy of an atom's whole removal from one flat face in r²SCAN+rVV10 put 28 of 38 like pairs (74%) in the measured order, where the mark was 75% and chance gives 50%. Those cases rest on seven slabs, and no other ligand or sort of surface was tested. With two or more ligands on the atom, one search alone can miss a far lower form. "], "members": [{"member": "1", "note": "[In's share of the crystal] + Hdmae → InF₂(dmae) + HF.", "r²SCAN+rVV10": 2.76, "HSE06-D3(BJ)": 2.47, "rev-vdW-DF2": 2.13, "RPBE": 1.45, "ωB97M-V": 2.62}, {"member": "2", "note": "[In's share of the crystal] + 2 Hdmae → InF(dmae)₂ + 2 HF.", "r²SCAN+rVV10": 2.28, "HSE06-D3(BJ)": 2.07, "rev-vdW-DF2": 1.75, "RPBE": 1.49, "ωB97M-V": 2.16}, {"member": "3", "note": "[In's share of the crystal] + 3 Hdmae → In(dmae)₃ + 3 HF. Its own record lists a doubt.", "r²SCAN+rVV10": 2.72, "HSE06-D3(BJ)": 2.54, "rev-vdW-DF2": 2.2, "RPBE": 2.55, "ωB97M-V": 2.57}], "agreement": {"margin": 0.03, "all methods but RPBE": {"on_each_member's_sign": {"agree": 3, "disagree": 0}, "on_each_pair's_order": {"agree": 2, "disagree": 1}}, "all methods": {"on_each_member's_sign": {"agree": 3, "disagree": 0}, "on_each_pair's_order": {"agree": 1, "disagree": 2}}, "HSE06-D3(BJ) against r²SCAN+rVV10": {"on_each_member's_sign": {"agree": 3, "disagree": 0}, "on_each_pair's_order": {"agree": 2, "disagree": 1}, "mean_difference": -0.227, "mean_absolute_difference_as_percent_of_the_mean_size": 8.8, "mean_absolute_difference_in_changes_between_members_as_percent_of_their_mean_size": 22.9}, "rev-vdW-DF2 against r²SCAN+rVV10": {"on_each_member's_sign": {"agree": 3, "disagree": 0}, "on_each_pair's_order": {"agree": 2, "disagree": 1}, "mean_difference": -0.56, "mean_absolute_difference_as_percent_of_the_mean_size": 21.6, "mean_absolute_difference_in_changes_between_members_as_percent_of_their_mean_size": 22.9}, "ωB97M-V against r²SCAN+rVV10": {"on_each_member's_sign": {"agree": 3, "disagree": 0}, "on_each_pair's_order": {"agree": 3, "disagree": 0}, "mean_difference": -0.137, "mean_absolute_difference_as_percent_of_the_mean_size": 5.3, "mean_absolute_difference_in_changes_between_members_as_percent_of_their_mean_size": 6.3}, "RPBE against r²SCAN+rVV10": {"on_each_member's_sign": {"agree": 3, "disagree": 0}, "on_each_pair's_order": {"agree": 1, "disagree": 2}, "mean_difference": -0.757, "mean_absolute_difference_as_percent_of_the_mean_size": 29.3, "mean_absolute_difference_in_changes_between_members_as_percent_of_their_mean_size": 237.5}}}]}